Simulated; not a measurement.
{"formula": "Mo4Ir5Zn", "space_group": "P4/mmm", "property": "Bader charges", "method": {"name": "r²SCAN, with Bader's analysis of the density", "program": "our DFT code", "known_error": "In our tests on over 100 crystals, our DFT code's and VASP's mean charges of an element differed by 0.01 e in the median, and by about 0.3 e at most, in perchlorates, where our DFT code's match a calculation with all the electrons."}, "notes": ["Sites are numbered by element in the order of the structure's list, and are given only where an element's atoms differ by 0.05 e or more.", "A Bader charge is not an oxidation state: in a salt it's usually smaller, and in an alloy it also counts how the atoms share the space.", "Our own script averages the atoms' charges, and gives any maximum of the density on a bond between two like atoms of a non-metal or metalloid to those atoms.", "Electrons between the atoms, as in an electride, count as an atom's unless the density has a maximum there.", "The values leave out spin–orbit coupling."], "values": {"mean_charges_e": {"Mo": 0.91, "Ir": -0.82, "Zn": 0.49}, "charges_of_unlike_sites_e": {"Ir1": -0.87, "Ir2": -0.88, "Ir3": -0.75}, "mean_basin_volumes_Å3": {"Mo": 12.5, "Ir": 17.0, "Zn": 10.3}}, "structure": {"cell": {"a": 2.775, "c": 18.88}, "sites": [["Mo", "2g", 0, 0, 0.1027], ["Mo", "2g", 0, 0, 0.3082], ["Ir", "1c", 0.5, 0.5, 0], ["Ir", "2h", 0.5, 0.5, 0.2039], ["Ir", "2h", 0.5, 0.5, 0.4043], ["Zn", "1b", 0, 0, 0.5]], "relaxed_in": "r²SCAN", "starting_structure": "a calculated one from the Alexandria database"}, "ground_state": {"method": "r²SCAN", "program": "our DFT code", "energy_above_hull_meV_per_atom": 16, "magnetic_order": "none"}, "run_times": {"this_property": ["Our DFT code, r²SCAN single point with Bader charges (10 atoms, 676 k-points): 34 s on 4 vCPUs (AMD EPYC)."]}}